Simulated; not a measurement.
{"formula": "La3CoIn", "space_group": "P1", "property": "orbital make-up of the electronic states", "method": {"name": "r²SCAN, with Löwdin's projections of the states", "program": "our DFT code", "known_error": "In our tests on 61 crystals, our DFT code and VASP agreed within 0.05 eV on a centre and 1 point on a share nine times in ten, but another choice of orbitals often changes a share by 10 to 60% of itself, and typically moves a centre by 0.1 eV, or by 0.3 for an early metal's d and 0.7 for a metal's p."}, "notes": ["Our DFT code projects the states on free atoms' orbitals, made orthogonal by Löwdin's method, and our own script averages over energy, so counts and shares are approximate.", "A shell's centre is the mean energy of the middle 80% of its filled states, over all its element's atoms, and its marks are the means around their 10% and 90% points. Its count includes its share of the bonds, so a formally empty shell has one too.", "Energies are from the Fermi level, and states are counted down to −12 eV, or −17 for La 5d, In 5s and In 5p. A shell may have gaps between its marks, so its centre is a mean and needn't be a level. Weight in a distant band can pull a mark far out, and the centre too.", "Densities of states are of both spins, and are converged to about 5%, except beside narrow peaks and in dips. Those at the Fermi level are averaged over about 0.1 eV, so beside a steep edge they take in its tail.", "The rest of the states lies in shells that aren't named, such as most elements' outer s, or in no orbital, as between the atoms. Most metals' empty p shells aren't projected on, so their neighbours' counts and shares take in part of that weight.", "The d shell of La is wide enough to take in part of the neighbours' states, so its weight in the filled states and at the Fermi level can be too high.", "The f shell of La is empty in the free atom, so its count is mixed in from other states, and its weight in the filled states and at the Fermi level depends much on the projection.", "These states are calculated without spin–orbit coupling, which would split In 5p.", "The remaining notes are on the crystal's structure and ground state.", "r²SCAN puts the magnetic metals Cr, Fe and Co too low in energy beside many of their compounds, so one that has been made can seem unstable, most of all where that element is among its competing phases."], "caution": "The crystal's structure or ground state is in some doubt; see the notes after the results.", "structure": {"cell": {"a": 6.133, "b": 7.069, "c": 7.379, "alpha": 82.68, "beta": 88.86, "gamma": 65.55}, "sites": [["La", "1a", 0, 0, 0], ["La", "1a", 0.0219, 0.5172, 0.3117], ["La", "1a", 0.4128, 0.152, 0.7777], ["La", "1a", 0.5047, 0.6327, 0.5725], ["La", "1a", 0.5446, 0.512, 0.0663], ["La", "1a", 0.9251, 0.0685, 0.4803], ["Co", "1a", 0.0913, 0.3559, 0.063], ["Co", "1a", 0.825, 0.317, 0.7769], ["In", "1a", 0.4671, 0.0431, 0.2498], ["In", "1a", 0.9776, 0.6342, 0.7704]], "relaxed_in": "r²SCAN", "starting_structure": "a calculated one from the Alexandria database"}, "values": {"filled_shells": {"La 5d": {"electrons_per_atom": 2.3, "centre_eV": -1.51, "lower_mark_eV": -3.6, "upper_mark_eV": -0.3}, "La 4f": {"electrons_per_atom": 0.2, "centre_eV": -1.34, "lower_mark_eV": -2.5, "upper_mark_eV": -0.2}, "Co 3d": {"electrons_per_atom": 7.9, "centre_eV": -1.84, "lower_mark_eV": -2.6, "upper_mark_eV": -0.9}, "In 5s": {"electrons_per_atom": 1.2, "centre_eV": -5.59, "lower_mark_eV": -6.1, "upper_mark_eV": -3.8}, "In 5p": {"electrons_per_atom": 2.2, "centre_eV": -1.55, "lower_mark_eV": -2.8, "upper_mark_eV": -0.4}}, "states_at_the_fermi_level_per_eV_per_atom": 0.81, "mean_states_per_eV_per_atom_in_ranges_from_the_fermi_level": {"−1.5 to 0 eV": 1.06, "−0.3 to 0 eV": 0.74, "0 to 0.3 eV": 0.9, "0 to 1.5 eV": 1.14}, "shares_at_the_fermi_level_percent": {"La 5d": 60, "Co 3d": 13, "In 5p": 9, "La 4f": 7, "In 5s": 1, "the rest": 10}, "states_at_the_fermi_level_per_eV_per_atom_of_its_element": {"La 5d": 0.82, "La 4f": 0.09, "Co 3d": 0.54, "In 5s": 0.023, "In 5p": 0.38}}, "ground_state": {"method": "r²SCAN", "program": "our DFT code", "energy_above_hull_meV_per_atom": 63, "magnetic_order": "none"}, "notes_on_the_results": {"notes": ["Within 1.5 eV of the Fermi level the density of states, per eV and atom and averaged over about 0.1 eV, is highest (1.75) at the upper end of that range. Within 1.5 eV of the Fermi level it is lowest (0.74) at −0.25 eV.", "The remaining notes are on the crystal's structure and ground state.", "Another structure of this formula, one built by analogy with a form of La₃CoTl, in space group P6_3/mmc, lies 62 meV per atom below the crystal."]}, "run_times": {"this_property": ["Our DFT code, r²SCAN single point with density of states (10 atoms, 210 k-points, 1,188-point k-mesh for the density of states): 5.7 min on 16 vCPUs (Intel Xeon)."]}}